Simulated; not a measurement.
{"formula": "C6H7Br2N", "space_group": "P2_1/c", "property": "spin–orbit splittings at the band edges", "method": {"name": "r²SCAN with spin–orbit coupling", "program": "dft", "known_error": "In our tests on 11 semiconductors with no atom heavier than tellurium, r²SCAN's split-off energies were typically 5% under the measured ones (in Carrier and Wei, arXiv:cond-mat/0403409), while its gaps are usually too narrow, and its spin splittings have had only one test against measurement (Sakano et al., arXiv:1205.3005)."}, "notes": ["The bands, and so the gap, were made self-consistent with spin–orbit coupling, with no atom moved.", "The crystal has an inversion, which with time reversal keeps every level twofold, so no band's spins are split.", "Coordinates of k are in the reciprocal axes of the conventional cell.", "The remaining notes are on the crystal's structure and ground state.", "In a crystal of molecules, the gap in r²SCAN+rVV10 was typically 35 to 45% narrower than by G₀W₀ in our tests."], "values": {"r²SCAN_gap_without_the_coupling_eV": 2.84, "r²SCAN_gap_with_the_coupling_eV": 2.76, "valence_top_at": "near k = (0.08, 0, −0.12)", "conduction_bottom_at": "near k = (0, 0.5, 0.08)", "valence_spin_splitting_meV": 0, "valence_spin_splitting_coefficient_α_eV_Å": 0, "conduction_spin_splitting_meV": 0, "conduction_spin_splitting_coefficient_α_eV_Å": 0}, "structure": {"cell": {"a": 7.825, "b": 13.206, "c": 7.578, "beta": 103.05}, "sites": [["C", "4e", 0.0112, 0.1372, 0.2764], ["C", "4e", 0.1176, 0.6908, 0.8159], ["C", "4e", 0.1306, 0.7035, 0.3249], ["C", "4e", 0.2519, 0.631, 0.9133], ["C", "4e", 0.28, 0.6616, 0.4339], ["C", "4e", 0.3977, 0.6767, 0.0206], ["H", "4e", 0.0006, 0.6561, 0.734], ["H", "4e", 0.0376, 0.5634, 0.1937], ["H", "4e", 0.0896, 0.1723, 0.3977], ["H", "4e", 0.246, 0.5492, 0.909], ["H", "4e", 0.3033, 0.5807, 0.4484], ["H", "4e", 0.5139, 0.6854, 0.6116], ["H", "4e", 0.5067, 0.6354, 0.102], ["N", "4e", 0.4066, 0.722, 0.527], ["Br", "4e", 0.1786, 0.1084, 0.1206], ["Br", "4e", 0.3221, 0.0788, 0.7177]], "relaxed_in": "r²SCAN+rVV10", "starting_structure": "a measured one from the Crystallography Open Database"}, "ground_state": {"method": "r²SCAN+rVV10", "program": "dft", "energy_above_hull_meV_per_atom": 179, "magnetic_order": "none"}, "notes_on_the_results": {"notes": ["Without the coupling, neither edge is a threefold level that lies clear of the other bands, so no split-off energy is given."]}, "run_times": {"this_property": ["r²SCAN single point, 2 runs (64 atoms): 9 s (12 k-points) and 62 s (63 k-points) on 16 vCPUs (Intel Xeon).", "r²SCAN single point with band energies, 3 runs (64 atoms, 12 k-points): from 13 s (bands at 17 k-points) to 46 s (bands at 70 k-points) on 16 vCPUs (Intel Xeon), summing to 87 s.", "r²SCAN+SOC single point with band energies (64 atoms, 12 k-points, with a search for the band edges over many further k-points): 44 s on 16 vCPUs (Intel Xeon).", "Together these used 54 vCPU-minutes."]}}